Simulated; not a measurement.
{"formula": "BiSbTe3", "space_group": "P2/m", "property": "a dopant's or impurity's charge states, levels and formation energy", "of": {"defect": "Cu on Sb's site"}, "series": ["Guests on Sb's site in BiSbTe3 (P2/m)", "Cu on Sb's site in different crystals"], "results": {"r²SCAN+rVV10": {"method": {"name": "r²SCAN+rVV10 supercell at one k-point, searched from several starting structures in PBEsol, corrected for its size, and set against HSE06's band edges, with the energies of the states that are stable or nearly so from a larger supercell of 100 atoms at four k-points", "program": "VASP 6.6.1 for the supercells and the alignment of the band edges, and our DFT code for the host's permittivities, gap in HSE06 and competing phases, with our own scripts for the search, the relaxations and the size correction", "known_error": "As it's run here, against 45 measured levels of 3d metals on a site (19 in Si or Ge), this method was 0.21 eV off on average, or 17% of the gap (101% at worst), and mostly too high, where guessing mid-gap is 24% off. Any that it didn't find in the gap (8) count as at its edge. That missed our pass mark, since it often mistook the change from one guest to another. As it's run here, 30 levels of 3d metals were 0.19 eV from measured ones on average, or 22% of their mean depth, and mostly too high. Any that it didn't find in the gap (1) count as at its edge. For impurities of all sorts it missed our pass mark in Ge, since it lacked over a fifth of the levels and it often mistook the change from one guest to another: 29 levels were 24% of the gap off on average, and mostly too high. The tests of the method as it's run here weren't blind: the calculation, and our rules for which values count, were refined after results on those cases had been seen, though nothing was fitted to them. With earlier builds and no larger supercell, a blind test passed our mark on 28 levels of Ti to Cu, nearly all in tetrahedral semiconductors, whose depths were 0.18 eV from measured ones on average (21% of the mean depth), though both in gaps of over 3.5 eV were 0.8 eV too high. Formation energies were checked only for 8 interstitial 3d metals in Si, and were 0.43 eV (16%) from measured ones on average, and mostly too low.", "formation_energies": "They are VASP's, all raised by 0.03 eV, which is our DFT code's difference from it on single points at a charge of −2, each with its own elements. That is because VASP's PAW files here are lighter."}, "values": {"host_band_gap_in_HSE06_eV": 0.6, "stable_charges": [0, -1, -2], "further_charges_may_be_stable": true, "transition_levels": [{"charges": "0/-1", "rests_on": "a hydrogen-like model with r²SCAN's band mass", "above_valence_band_eV": 0.0, "below_conduction_band_eV": 0.6, "kind": "shallow acceptor"}, {"charges": "-1/-2", "rests_on": "a hydrogen-like model with r²SCAN's band mass", "above_valence_band_eV": 0.0, "below_conduction_band_eV": 0.6, "kind": "shallow acceptor"}], "formation_energy_with_fermi_level_at_valence_band_top_eV": {"0": 0.85, "-1": 0.85, "-2": 0.85}, "formation_energy_with_fermi_level_in_mid_gap_eV": 0.25, "growth_for_these_energies": {"favours_the_defect": "most", "chemical_potentials_from_elements_at_0_K_eV": {"Cu": -0.14, "Sb": -0.33}, "in_equilibrium_with": ["elemental Te", "solid Cu₅Te₄ from our own calculations", "solid Sb₂Te₃ from the Materials Project"]}}, "bader_charges": {"method": "Bader's partition of r²SCAN+rVV10's density in our DFT code, on VASP's structures and spins, in units of e. They are usually much smaller than formal charges.", "by_the_cell's_charge": {"−2": {"guest": 0.21, "atom_that_it_replaces": 0.6, "nearest_neighbours": [{"element": "Te", "count": 3, "mean_charge": -0.43, "in_the_perfect_crystal": -0.38}]}}}, "second_code": {"method": "Our DFT code repeated the stable states in r²SCAN+rVV10 as single points on VASP's structures and spins, with its own PAW files and its own energies of the elements. It then searched each for a lower electronic state, with the spin free and the atoms held. The structures, the band edges, any change in a larger supercell and any hydrogen-like estimate are taken from the first calculation, so those aren't checked.", "formation_energy_from_the_elements_in_mid_gap": {"VASP_eV": 0.41, "dft_eV": 0.44, "difference_as_percent": 7.9}, "search_by_charge": {"−2": "It found no state more than 0.05 eV lower."}}}, "HSE06": {"method": {"name": "HSE06 supercell at one k-point, with the atoms relaxed from where r²SCAN+rVV10 left them after a search in PBEsol, and corrected for its size, with r²SCAN+rVV10's changes of energy in a larger supercell of 100 atoms at four k-points", "program": "Our DFT code, after the semilocal runs in VASP 6.6.1, with our own scripts for the search, the relaxations and the size correction", "known_error": "As it's run here, against 45 measured levels of 3d metals on a site (19 in Si or Ge), this method was 0.18 eV off on average, or 16% of the gap (101% at worst), where guessing mid-gap is 24% off. Any that it didn't find in the gap (7) count as at its edge. That missed our pass mark, since it often mistook the change from one guest to another. As it's run here, 30 levels of 3d metals were 0.18 eV from measured ones on average, or 21% of their mean depth. Any that it didn't find in the gap (5) count as at its edge. For impurities of all sorts it missed our pass mark in Ge, since it lacked over a fifth of the levels and it often mistook the change from one guest to another: 30 levels were 24% of the gap off on average, and mostly too high. The tests of the method as it's run here weren't blind: the calculation, and our rules for which values count, were refined after results on those cases had been seen, though nothing was fitted to them."}, "values": {"host_band_gap_eV": 0.63, "stable_charges": [0, -1, -2], "further_charges_may_be_stable": true, "transition_levels": [{"charges": "0/-1", "rests_on": "a hydrogen-like model with r²SCAN's band mass", "above_valence_band_eV": 0.0, "below_conduction_band_eV": 0.63, "kind": "shallow acceptor"}, {"charges": "-1/-2", "rests_on": "a hydrogen-like model with r²SCAN's band mass", "above_valence_band_eV": 0.0, "below_conduction_band_eV": 0.63, "kind": "shallow acceptor"}]}}, "DD-RSH-CAM": {"method": {"name": "DD-RSH-CAM supercell at one k-point, with the atoms relaxed from where r²SCAN+rVV10 left them after a search in PBEsol, and corrected for its size, with r²SCAN+rVV10's changes of energy in a larger supercell of 100 atoms at four k-points", "program": "Our DFT code, after the semilocal runs in VASP 6.6.1, with our own scripts for the search, the relaxations and the size correction", "known_error": "As it's run here, against 42 measured levels of 3d metals on a site (19 in Si or Ge), this method was 0.23 eV off on average, or 19% of the gap (89% at worst), where guessing mid-gap is 24% off. Any that it didn't find in the gap (7) count as at its edge. That missed our pass mark, since it often mistook the change from one guest to another. It gave no value for 3 more. As it's run here, 27 levels of 3d metals were 0.44 eV from measured ones on average, or 51% of their mean depth. We count that as a miss. Any that it didn't find in the gap (7) count as at its edge. It gave no value for 3 more, which may be the harder ones. For impurities of all sorts it missed our pass mark in Ge, since it lacked over a fifth of the levels and it often mistook the change from one guest to another: 30 levels were 23% of the gap off on average, and mostly too high. The tests of the method as it's run here weren't blind: the calculation, and our rules for which values count, were refined after results on those cases had been seen, though nothing was fitted to them."}, "values": {"host_band_gap_eV": 0.47, "stable_charges": [0, -1, -2], "further_charges_may_be_stable": true, "transition_levels": [{"charges": "0/-1", "rests_on": "a hydrogen-like model with r²SCAN's band mass", "above_valence_band_eV": 0.0, "below_conduction_band_eV": 0.47, "kind": "shallow acceptor"}, {"charges": "-1/-2", "rests_on": "a hydrogen-like model with r²SCAN's band mass", "above_valence_band_eV": 0.0, "below_conduction_band_eV": 0.47, "kind": "shallow acceptor"}]}}}, "agreement": "The functionals r²SCAN+rVV10, HSE06 and DD-RSH-CAM agree that this defect can turn negative (an acceptor level), and that it is stable at a charge of 0, −1 and −2. A level counts here however deep it is, and needn't dope the crystal. Further charges may be stable in each. Of the levels that can be compared, (0/−1) differs most: r²SCAN+rVV10, HSE06 and DD-RSH-CAM make it shallow by the same hydrogen-like model, and differ by under 1% of the gap. These results aren't independent: the hybrids start from r²SCAN+rVV10's structures and spins, or from each other's, and try no other charge, and r²SCAN+rVV10 takes HSE06's band edges.", "formation_energy_from_the_elements_in_mid_gap": {"about": "The guest comes from its element at 0 K, and any atom that it replaces returns to its own, so no compound limits their chemical potentials. The Fermi level is in the middle of HSE06's gap, and each method has its own lowest charge there. The elements have r²SCAN's structures and magnetic orders in each method, but for weak moments and moves worth under 0.05 eV, and any change that r²SCAN found in a larger supercell is added in each. Unless it's noted otherwise, the r²SCAN and rev-vdW-DF2 values are VASP's, shifted by our DFT code's difference from it on single points in r²SCAN. The HSE06 value comes from the same code and supercells as its levels, with no dispersion forces. The rev-vdW-DF2 value comes from single points in VASP on r²SCAN's structures and spins, at each charge within 0.5 eV of the lowest in r²SCAN. HSE06's and rev-vdW-DF2's formation energies haven't been checked against measurements.", "r²SCAN+rVV10": {"program": "VASP, shifted towards our DFT code", "charge": -2, "energy_eV": 0.44}, "HSE06": {"program": "our DFT code", "charge": -2, "energy_eV": 0.02, "by_charge_with_fermi_level_at_valence_band_top_eV": {"−2": 0.66}}, "rev-vdW-DF2": {"program": "VASP, shifted towards our DFT code", "charge": -2, "energy_eV": 0.55}, "agreement": {"on_the_sign": "too near zero to tell", "spread_eV": 0.53, "spread_as_percent_of_the_mean_size": 157}}, "explaining_quantities": {"about": "These are for the first supercell, and the charges that came out stable, except those whose energy is only an estimate. Each functional relaxes from the last one's structure, and stops once it's predicted to gain under 8 meV more (16 in r²SCAN, after its first step), so distances may be a few hundredths of an Å off its own minimum, or still the last one's. One k-point can split bonds that should be equal, by as much as 6% for a soft centre in a narrow gap, and so a splitting of that size doesn't show a real distortion. A guest's move off its site may be false too. Orbitals are Kohn–Sham ones at the supercell's one k-point, which misses the band edges, and count from that functional's own valence-band top with no correction for the cell's charge, so they aren't transition levels. The nearest atoms needn't all be bonded.", "host_band_edges_on_r²SCAN+rVV10's_structure_with_the_mean_potentials_aligned": {"r²SCAN+rVV10": {"valence_band_top_eV": 0.0, "conduction_band_bottom_eV": 0.44}, "HSE06": {"valence_band_top_eV": -0.16, "conduction_band_bottom_eV": 0.44}}, "host_static_permittivity_in_r²SCAN_principal_values": [27.1, 157.0, 159.9], "r²SCAN+rVV10": {"moments_and_shares": "within VASP's atomic spheres", "nearest_atoms_of_the_replaced_atom_Å": {"Te": [2.98, 3.01, 3.02, 3.19, 3.2, 3.22]}, "by_charge": {"-2": {"nearest_atoms_Å": {"Te": [2.52, 2.53, 2.53, 4.04, 4.07, 4.19]}, "guest_off_its_site_Å": 1.24, "largest_move_of_a_host_atom_Å": 0.16, "the_cell's_moment_μB": 0, "highest_filled_orbital": {"eV": -0.23, "percent_on_the_guest": 2}, "lowest_empty_orbital": {"eV": 0.7, "percent_on_the_guest": 1}}}}, "HSE06": {"moments_and_shares": "Hirshfeld's and Voronoi's, in our DFT code", "nearest_atoms_of_the_replaced_atom_Å": {"Te": [2.96, 2.99, 3.0, 3.18, 3.2, 3.21]}, "by_charge": {"-2": {"nearest_atoms_Å": {"Te": [2.56, 2.57, 2.57, 4.08, 4.1, 4.19]}, "guest_off_its_site_Å": 1.23, "largest_move_of_a_host_atom_Å": 0.16, "the_cell's_moment_μB": 0, "highest_filled_orbital": {"eV": -0.22, "percent_on_the_guest": 1}, "lowest_empty_orbital": {"eV": 0.98, "percent_on_the_guest": 1}}}}, "DD-RSH-CAM": {"moments_and_shares": "Hirshfeld's and Voronoi's, in our DFT code", "nearest_atoms_of_the_replaced_atom_Å": {"Te": [2.97, 3.0, 3.01, 3.19, 3.2, 3.22]}, "by_charge": {"-2": {"nearest_atoms_Å": {"Te": [2.61, 2.61, 2.62, 4.05, 4.06, 4.17]}, "guest_off_its_site_Å": 1.21, "largest_move_of_a_host_atom_Å": 0.16, "the_cell's_moment_μB": 0, "highest_filled_orbital": {"eV": -0.24, "percent_on_the_guest": 1}, "lowest_empty_orbital": {"eV": 0.8, "percent_on_the_guest": 1}}}}}, "structure": {"host": {"relaxed_in": "r²SCAN+rVV10", "relaxed_by": "our DFT code", "cell": {"a": 7.526, "b": 4.339, "c": 10.692, "beta": 103.61}, "sites": [["Bi", "2m", 0.3967, 0, 0.1951], ["Sb", "2n", 0.1013, 0.5, 0.8084], ["Te", "1a", 0, 0, 0], ["Te", "1e", 0.5, 0.5, 0], ["Te", "2m", 0.2064, 0, 0.646], ["Te", "2n", 0.2771, 0.5, 0.3604]], "starting_structure": "an ordered model of a disordered alloy, made by putting other elements into a structure from the Materials Project or the Crystallography Open Database and relaxing it with the learned potential PET-OMat"}, "defect_in_r²SCAN+rVV10": {"supercell_vectors_Å": [[-7.526, 8.678, 0.004], [5.016, 4.339, 10.388], [2.51, 8.678, -10.393]], "the_16_nearest_atoms_from_the_guest_by_charge_Å": {"-2": [["Te", 1.24, -2.14, -0.47], ["Te", 1.21, 2.18, -0.41], ["Te", -2.47, 0.02, -0.56], ["Te", -1.17, -2.11, 3.24], ["Te", -1.16, 2.17, 3.25], ["Te", 2.61, 0.04, 3.27], ["Te", -1.09, -2.15, -3.47], ["Te", 2.54, 0.05, -3.38], ["Te", -1.1, 2.19, -3.49], ["Bi", -3.63, -2.11, 1.2], ["Bi", -3.66, 2.15, 1.18], ["Sb", 0.09, -4.25, 1.2], ["Sb", 0.04, 4.29, 1.22], ["Bi", 3.8, -2.14, 1.19], ["Bi", 3.78, 2.17, 1.21], ["Te", -2.39, -4.28, -0.53]]}}}, "notes": {"on all the methods": ["Charges from 0 to −4 were calculated, in a supercell of 50 atoms whose images lie 11.5 Å apart. There, at one mean-value k-point, away from Γ, VASP relaxed 62 defect structures with PBEsol, and then, with r²SCAN+rVV10, the best at each charge that the defect held. A relaxation stops, often at its first step in the second functional, once it is predicted to gain under 4 meV more in the first or 8 meV in the second (16 after its first step), and that gain is counted. One that runs out of steps may have up to 50 meV left. The size correction (after Kumagai and Oba) uses a static permittivity of 27 to 160 by axis. Across a direct gap of only 0.47 eV that permittivity may be too large, and so the correction too small. It may also be unconverged. Of the structures in PBEsol, 24 began from random distortions, at charges of −1 and −2, and eight of these came to no usable end. Where PBEsol left other forms near the best there, the lowest few were relaxed in r²SCAN+rVV10 too. Last, four in PBEsol began from the best structure of a nearby charge. That stage found no clearly lower state that is counted.", "Only the nearest neighbours are listed, so longer bonds may be left out.", "Every value leaves out spin–orbit coupling, which in r²SCAN+rVV10 narrows the host's gap by 0.35 eV (78%).", "The host was relaxed with its symmetry kept. On a coarser k-mesh that both codes took, VASP's gap with the supercell's PAW files differs from our DFT code's in HSE06 by −0.069 eV (−11.4%), and in DD-RSH-CAM by −0.055 eV (−11.9%). The conduction-band bottom is set by our DFT code's gap, so depths below it from VASP's cells would change by as much against VASP's own.", "DD-RSH-CAM's share of exact exchange comes from the electronic permittivity in r²SCAN, and wasn't made self-consistent. Fitted to the screening in the random-phase approximation on r²SCAN's bands, its inverse range is 1.17 Å⁻¹.", "Spin–orbit coupling closes the host's gap in r²SCAN, or nearly does, and may invert its bands, so that gap's change may understate how far the edges move.", "The search can still miss a lower structure. In 91 settled defects of a random sample, twelve further random starting structures at each charge that they held lowered the least energy at some Fermi level by over 0.1 eV in 11, in r²SCAN's first supercell. The median of those falls was 0.4 eV (17% of the gap), and the largest 1.9 eV. Counting unstable charges too, 27 of 424 states fell by over 0.1 eV. This record's values include no such further random structures.", "To scale any error here, 0.1 eV is 17% of this crystal's gap in HSE06. The tests and other runs of ours that the methods' notes cite mostly used earlier builds of the programs."], "on r²SCAN+rVV10": ["Aligned by the mean electrostatic potential, HSE06's valence-band top lies 0.16 eV below r²SCAN+rVV10's, and its conduction-band bottom 0.01 eV above r²SCAN+rVV10's, whose gap is 0.44 eV with the supercell's settings. Unless it is said below, a deep level stays put while those edges move, so its depth changes by that edge's shift.", "With r²SCAN+rVV10, VASP also relaxed the states that are stable or nearly so in a larger supercell, of 100 atoms whose images lie 15.1 Å apart, and corrected them likewise. That changed their energies by +0.11 eV at −2. In that cell they and the perfect crystal were last relaxed with four k-points in place of one, which by itself changed their energies by up to 0.02 eV. The results include those changes, while the structures are the first cell's. Any other charge takes the change of the nearest one that was repeated. Counting from the valence-band top, the first cell alone gave (0/−1) shallow, under 0.01 eV from the valence-band top by a hydrogen-like model; (−1/−2) shallow, under 0.01 eV from the valence-band top by a hydrogen-like model. A still larger cell might move the formation energy by up to as much again, either way.", "The level (0/−1) is shallow: no deeper state of its hole was found by a search that began in PBEsol, and a hydrogen-like model with a calculated band mass of 0.17 free-electron masses binds it by under 0.01 eV. The level (−1/−2) is shallow: no deeper state of its hole was found by a search that began in PBEsol, and a hydrogen-like model with a calculated band mass of 0.17 free-electron masses binds it by under 0.01 eV.", "At a charge of −2, it has 3 Te at 2.53 Å, where Sb had 6 Te at 2.99 to 3.21 Å (of which 3 Te are now 4.04 to 4.19 Å away), and lies 1.2 Å off the site.", "These energies put the crystal 2 meV per atom above its competing phases of other formulas, which is within the functional's error, so it is taken as level with them, which narrows the chemical potentials' range or fixes them.", "Where Cu has a partly filled d or f shell, its levels are less sure, since r²SCAN misplaces such a shell. No run was made at a positive charge, since the search stops where PBEsol shows no level of the defect's own for more holes, so such a state isn't ruled out.", "With the Fermi level less than 0.18 eV below the conduction-band bottom its energy is below zero, so it would form until it had pushed the Fermi level back.", "The chemical potentials rest on energies at 0 K in r²SCAN+rVV10, by our DFT code, of the elements, the host and any competing phases, each relaxed within its symmetry and searched for lower magnetic states in small cells. Those phases were picked from lists of known and predicted crystals by earlier calculations and learned potentials' estimates, so one may have been missed. Unmeasured cells that seem to be only the host with a little of the guest weren't counted.", "The potentials depend on a compound of which our lists have no measured structure. If it isn't really so stable, the defect would usually cost less."], "on HSE06": ["Our DFT code then relaxed the perfect cell and four of the defect's structures in HSE06, on the same lattice but without dispersion forces. The perfect cell's atoms moved by up to 0.05 Å, which gained 0.05 eV, and the defect's structures were given the same moves beforehand. The valence-band top and the gap of 0.63 eV are HSE06's by our DFT code for the crystal's own cell, whose atoms were relaxed likewise, but on a k-mesh and with its symmetry kept. That widened the gap by 0.03 eV.", "At each structure's end our DFT code searched for a lower electronic state, with the net spin free. The atoms were held in that search, so it can miss a state that is lower only once they have moved. For the states that count it found none more than 0.03 eV lower.", "With r²SCAN+rVV10, VASP also relaxed the states that are stable or nearly so in a larger supercell, of 100 atoms whose images lie 15.1 Å apart, and corrected them likewise. That changed their energies by +0.11 eV at −2. In that cell they and the perfect crystal were last relaxed with four k-points in place of one, which by itself changed their energies by up to 0.02 eV. HSE06 wasn't run in that cell, and its energies at those charges are given the same changes. Any other charge takes the change of the nearest one that was repeated.", "As the Fermi level rises through the gap, the defect's charge goes from 0 to −1, then −2. (0/−1) is shallow: no deeper state of its hole was found, and a hydrogen-like model with a calculated band mass of 0.17 free-electron masses binds it by under 0.01 eV. (−1/−2) is shallow: no deeper state of its hole was found, and a hydrogen-like model with a calculated band mass of 0.17 free-electron masses binds it by under 0.01 eV. No positive state was found to be stable in the gap.", "Counting from the valence-band top, the study from r²SCAN+rVV10's energies, in HSE06's gap of 0.60 eV on r²SCAN's structure, has (0/−1) shallow, under 0.01 eV from the valence-band top by a hydrogen-like model; (−1/−2) shallow, under 0.01 eV from the valence-band top by a hydrogen-like model.", "At a charge of −2, it has 3 Te at 2.57 Å, where Sb had 6 Te at 2.96 to 3.20 Å (of which 3 Te are now 4.08 to 4.19 Å away), and lies 1.2 Å off the site.", "In HSE06 some of the charge is in a band at a charge of 0 and −1, so those are left out.", "The defect's own relaxation in HSE06 gained 0.05 eV at −2.", "Where Cu has a partly filled d or f shell, its levels are less sure, since its starting structures and spins come from semilocal functionals, and a hybrid too can misplace such a shell. No run was made at a positive charge, since the search stops where PBEsol shows no level of the defect's own for more holes, so such a state isn't ruled out.", "These further numbers aren't settled. States at a charge of 0 and −1 aren't counted, since some of the charge is in a band. If they are counted, then by HSE06's own states, at 0, −1 and −2, (0/−1) lies 0.40 eV inside the valence band, and (−1/−2) lies 0.13 eV inside the valence band. The energy of so spread a hole depends on the cell. At its one k-point, the perfect crystal's highest filled level lies 0.21 eV below the valence-band top, and the hole gains up to 0.08 eV by exchange with itself.", "A shallow level's depth isn't the hybrid's own, since the model takes the mass and permittivity that the study in r²SCAN used."], "on DD-RSH-CAM": ["Our DFT code then relaxed the perfect cell and four of the defect's structures in DD-RSH-CAM, on the same lattice but without dispersion forces. The perfect cell's atoms moved by up to 0.02 Å, which gained 0.00 eV, and the defect's structures were given the same moves beforehand. The valence-band top and the gap of 0.47 eV are DD-RSH-CAM's by our DFT code for the crystal's own cell, whose atoms were relaxed likewise, but on a k-mesh and with its symmetry kept. That widened the gap by 0.01 eV. DD-RSH-CAM's share of exact exchange falls from 100% at short range to 3% at long range, which is the inverse of the crystal's electronic permittivity, and is half way between at 0.4 Å.", "At each structure's end our DFT code searched for a lower electronic state, with the net spin free. The atoms were held in that search, so it can miss a state that is lower only once they have moved. For the states that count it found none more than 0.03 eV lower.", "With r²SCAN+rVV10, VASP also relaxed the states that are stable or nearly so in a larger supercell, of 100 atoms whose images lie 15.1 Å apart, and corrected them likewise. That changed their energies by +0.11 eV at −2. In that cell they and the perfect crystal were last relaxed with four k-points in place of one, which by itself changed their energies by up to 0.02 eV. DD-RSH-CAM wasn't run in that cell, and its energies at those charges are given the same changes. Any other charge takes the change of the nearest one that was repeated.", "As the Fermi level rises through the gap, the defect's charge goes from 0 to −1, then −2. (0/−1) is shallow: no deeper state of its hole was found, and a hydrogen-like model with a calculated band mass of 0.17 free-electron masses binds it by under 0.01 eV. (−1/−2) is shallow: no deeper state of its hole was found, and a hydrogen-like model with a calculated band mass of 0.17 free-electron masses binds it by under 0.01 eV. No positive state was found to be stable in the gap.", "Counting from the valence-band top, the study from r²SCAN+rVV10's energies, in HSE06's gap of 0.6 eV, has (0/−1) shallow, under 0.01 eV from the valence-band top by a hydrogen-like model; (−1/−2) shallow, under 0.01 eV from the valence-band top by a hydrogen-like model.", "At a charge of −2, it has 3 Te at 2.61 Å, where Sb had 6 Te at 2.98 to 3.21 Å (of which 3 Te are now 4.05 to 4.17 Å away), and lies 1.2 Å off the site.", "In DD-RSH-CAM some of the charge is in a band at a charge of 0 and −1, so those are left out.", "The defect's own relaxation in DD-RSH-CAM gained 0.08 eV at −2.", "Where Cu has a partly filled d or f shell, its levels are less sure, since its starting structures and spins come from semilocal functionals, and a hybrid too can misplace such a shell. No run was made at a positive charge, since the search stops where PBEsol shows no level of the defect's own for more holes, so such a state isn't ruled out.", "These further numbers aren't settled. States at a charge of 0 and −1 aren't counted, since some of the charge is in a band. If they are counted, then by DD-RSH-CAM's own states, at 0, −1 and −2, (0/−1) lies 0.41 eV inside the valence band, and (−1/−2) lies 0.16 eV inside the valence band. The energy of so spread a hole depends on the cell. At its one k-point, the perfect crystal's highest filled level lies 0.23 eV below the valence-band top, and the hole gains up to 0.06 eV by exchange with itself.", "A shallow level's depth isn't the hybrid's own, since the model takes the mass and permittivity that the study in r²SCAN used."]}, "run_times": ["HSE06 single point, with a search for lower states, in our DFT code (50 atoms): 285 s on 8 vCPUs (AMD EPYC).", "HSE06 relaxation, with a search for lower states, in our DFT code, 5 runs (50 atoms): 371 to 1,892 s each on 8 vCPUs (AMD EPYC, Intel Xeon).", "HSE06 band edges of the host in our DFT code, 2 runs (10 atoms): 15 to 25 s each on 16 vCPUs (Intel Xeon).", "HSE06 relaxation of the host's own cell in our DFT code (10 atoms): 47 s on 8 vCPUs (AMD EPYC).", "DD-RSH-CAM single point, with a search for lower states, in our DFT code (50 atoms): 1,523 s on 8 vCPUs (Intel Xeon).", "DD-RSH-CAM relaxation, with a search for lower states, in our DFT code, 5 runs (50 atoms): 715 to 1,908 s each on 8 vCPUs (AMD EPYC, Intel Xeon).", "DD-RSH-CAM band edges of the host in our DFT code, 2 runs (10 atoms): 16 to 29 s each on 16 vCPUs (Intel Xeon).", "DD-RSH-CAM relaxation of the host's own cell in our DFT code (10 atoms): 58 s on 8 vCPUs (AMD EPYC).", "HSE06 single point of a reference in our DFT code, 2 runs (1 to 2 atoms): 14 to 64 s each on 8 vCPUs (AMD EPYC, Intel Xeon).", "r²SCAN+rVV10 single point, with a search for lower states, in our DFT code, 2 runs (50 atoms): 74 to 82 s each on 8 vCPUs (AMD EPYC, Intel Xeon).", "r²SCAN+rVV10 single point of a reference in our DFT code, 2 runs (1 to 2 atoms): 3 to 10 s each on 8 vCPUs (AMD EPYC)."]}